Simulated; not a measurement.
{"formula": "Cr7Al45", "space_group": "C2/m", "property": "surface energy and work function", "of": {"face": "(0 0 1)", "terminations": ["2 Al, with Al at 0.23 Å, Al (out of CrAl) at 0.39 Å and 2 Al at 1.54 Å beneath it as cut", "Cr (out of CrAl), with Al at 0.88 Å, 2 Al at 0.96 Å, 2 Al at 1.09 Å, Al at 1.31 Å, 3 Al at 2.39 Å, Cr at 2.48 Å, 3 Al at 2.57 Å, Al at 3.65 Å, 2 Al at 3.87 Å, 2 Al at 4.00 Å, Al at 4.08 Å, 2 Al at 4.61 Å, Al at 4.84 Å, CrAl at 4.98 Å and 2 Al at 6.15 Å beneath it as cut"]}, "method": {"name": "r²SCAN on a slab", "program": "dft"}, "notes": ["The cut isn't flat, but goes round some atoms.", "The cut breaks 39.1 Al–Al (2.70 to 3.13 Å) and 10.4 Cr–Al (2.49 to 2.87 Å) bonds per nm², for the two new faces together.", "The slab's two sides differ, so its energy and stress are their means, and any pair of numbers is in the order of the terminations.", "The slab is bare and stoichiometric. A learned potential (PET-OMat) chose its cut and starting positions, from which r²SCAN relaxed it, with its middle held.", "The remaining notes are on the crystal's structure and ground state.", "r²SCAN puts the magnetic metals Cr, Fe and Co too low in energy beside many of their compounds, so one that has been made can seem unstable, most of all where that element is among its competing phases.", "r²SCAN can give a metal moments that are too large, or that the real one lacks, and can choose the wrong order."], "caution": "Some of these results are doubtful; see the notes after them.", "structure": {"cell": {"a": 20.454, "b": 7.501, "c": 10.857, "beta": 107.5}, "sites": [["Cr", "2a", 0, 0, 0], ["Cr", "4i", 0.2506, 0, 0.2395], ["Cr", "8j", 0.085, 0.3275, 0.4176], ["Al", "2d", 0, 0.5, 0.5], ["Al", "4i", 0.0806, 0, 0.4406], ["Al", "4i", 0.0893, 0, 0.8453], ["Al", "4i", 0.1287, 0, 0.1131], ["Al", "4i", 0.2243, 0, 0.992], ["Al", "4i", 0.292, 0, 0.5136], ["Al", "4i", 0.3741, 0, 0.3668], ["Al", "4i", 0.3851, 0, 0.7718], ["Al", "4i", 0.4775, 0, 0.243], ["Al", "8j", 0.0362, 0.1882, 0.2055], ["Al", "8j", 0.0455, 0.1963, 0.6222], ["Al", "8j", 0.0689, 0.3162, 0.9906], ["Al", "8j", 0.1646, 0.3068, 0.8534], ["Al", "8j", 0.1812, 0.187, 0.3543], ["Al", "8j", 0.1899, 0.1869, 0.6177], ["Al", "8j", 0.2066, 0.3118, 0.1339]], "relaxed_in": "r²SCAN", "starting_structure": "a calculated one from the Materials Project", "slab": {"atoms": 104, "thickness_A": 10.4, "surface_cell": {"a": 7.5, "b": 20.45, "gamma": 90.0}}}, "values": {"mean_surface_energy_J_per_m2": null, "work_function_eV": null}, "ground_state": {"method": "r²SCAN", "program": "dft", "energy_above_hull_meV_per_atom": 20, "magnetic_order": "antiferromagnetic"}, "notes_on_the_results": {"notes": ["The slab, or the cell that it's set against, may not have kept the crystal's state of spins and orbitals. So its figures are unreliable, and none is given as a value."], "on_the_method": {"known_error": "None applies, since it gives no value."}}, "run_times": {"this_property": ["The learned potential PET-OMat, first guess at the structure, which DFT may not use (104 atoms): 8 s on 4 vCPUs (AMD EPYC).", "The learned potential PET-OMat, screening and relaxations of candidate slabs, 6 runs: from 8 s (at most 96 atoms) to 2.2 min (at most 200 atoms, 3 faces) on 16 vCPUs, summing to 5.5 min.", "r²SCAN relaxation in a fixed cell, 6 runs (104 atoms, spin-polarised, cell with vacuum): from 38 min (10 k-points, 4 steps) to 1.9 h (20 k-points, 5 steps) on 16 vCPUs, summing to 6.8 h.", "r²SCAN relaxation in a fixed cell (104 atoms, 20 k-points, spin-polarised, cell with vacuum, 6 steps): 6.6 h on 32 vCPUs (AMD EPYC).", "r²SCAN single point, 6 runs (104 atoms, spin-polarised, cell with vacuum): from 31 min (24 k-points) to 54 min (40 k-points) on 16 vCPUs (AMD EPYC), summing to 4.0 h.", "r²SCAN single point, 4 runs (104 atoms, spin-polarised): from 26 min (168 k-points) to 75 min (40 k-points, cell with vacuum) on 32 vCPUs (AMD EPYC), summing to 2.7 h.", "r²SCAN relaxation in a fixed cell, with its SCF unconverged (104 atoms, 20 k-points, spin-polarised, cell with vacuum, 2 steps): 1.8 h on 16 vCPUs (AMD EPYC).", "Together these used 499 vCPU-hours.", "These runs were for 7 cuts of its faces together."]}}